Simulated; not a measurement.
{"formula": "Ca4SnBiH", "space_group": "Cmcm", "property": "orbital make-up of the electronic states", "method": {"name": "r²SCAN+rVV10, with Löwdin's projections of the states", "program": "our DFT code", "known_error": "In our tests on 61 crystals, our DFT code and VASP agreed within 0.05 eV on a centre and 1 point on a share nine times in ten, but another choice of orbitals often changes a share by 10 to 60% of itself, and typically moves a centre by 0.1 eV, or by 0.3 for an early metal's d and 0.7 for a metal's p."}, "notes": ["Our DFT code projects the states on free atoms' orbitals, made orthogonal by Löwdin's method, and our own script averages over energy, so counts and shares are approximate.", "A shell's centre is the mean energy of the middle 80% of its filled states, over all its element's atoms, and its marks are the means around their 10% and 90% points. Its count includes its share of the bonds, so a formally empty shell has one too.", "Energies are from the valence-band top, and states are counted down to −12 eV, or −17 for Sn 5s, Sn 5p, Bi 6s and Bi 6p. A shell may have gaps between its marks, so its centre is a mean and needn't be a level. Weight in a distant band can pull a mark far out, and the centre too.", "The shares of the highest filled and the lowest empty state are means over any states that are degenerate with them. Those within 0.3 eV can differ, since a flatter band nearby can outweigh that state.", "The rest of the states lies in shells that aren't named, such as most elements' outer s, or in no orbital, as between the atoms. Most metals' empty p shells aren't projected on, so their neighbours' counts and shares take in part of that weight.", "The empty d shell of Ca is projected on for the shares, and not for the counts.", "The d shell of Ca is wide enough to take in part of the neighbours' states, so its weight in the filled states can be too high.", "These states are calculated without spin–orbit coupling, which would split Bi 6p and Sn 5p, and could mix or swap the make-up of the band edges.", "The remaining notes are on the crystal's structure and ground state.", "Without spin–orbit coupling, the gap in r²SCAN+rVV10 of a compound of Pb, Bi or Po can be far wider than the real one, as it is in PbTe and Bi₂Te₃."], "structure": {"cell": {"a": 6.708, "b": 17, "c": 6.685}, "sites": [["Ca", "4c", 0, 0.0669, 0.25], ["Ca", "4c", 0, 0.4229, 0.25], ["Ca", "8d", 0.25, 0.25, 0], ["Sn", "4c", 0, 0.88, 0.25], ["Bi", "4c", 0, 0.6143, 0.25], ["H", "4c", 0, 0.264, 0.25]], "relaxed_in": "r²SCAN+rVV10", "starting_structure": "a calculated one from the Alexandria database"}, "values": {"filled_shells": {"Sn 5s": {"electrons_per_atom": 1.7, "centre_eV": -6.54, "lower_mark_eV": -6.8, "upper_mark_eV": -5.0}, "Sn 5p": {"electrons_per_atom": 4.5, "centre_eV": -0.93, "lower_mark_eV": -2.4, "upper_mark_eV": -0.4}, "Bi 6s": {"electrons_per_atom": 1.8, "centre_eV": -10.48, "lower_mark_eV": -10.6, "upper_mark_eV": -9.7}, "Bi 6p": {"electrons_per_atom": 4.9, "centre_eV": -1.96, "lower_mark_eV": -2.7, "upper_mark_eV": -0.7}, "H 1s": {"electrons_per_atom": 1.6, "centre_eV": -4.99, "lower_mark_eV": -5.4, "upper_mark_eV": -3.1}}, "shares_within_0.3_eV_of_the_valence_band_top_percent": {"Sn 5p": 55, "Ca 3d": 21, "Bi 6p": 18, "the rest": 6}, "shares_within_0.3_eV_of_the_conduction_band_bottom_percent": {"Ca 3d": 74, "Sn 5p": 9, "Bi 6p": 2, "the rest": 14}, "shares_of_the_highest_filled_state_percent": {"Sn 5p": 60, "Bi 6p": 17, "Ca 3d": 17, "the rest": 5}, "shares_of_the_lowest_empty_state_percent": {"Ca 3d": 75, "Sn 5p": 7, "Bi 6p": 1, "the rest": 17}}, "ground_state": {"method": "r²SCAN+rVV10", "program": "our DFT code", "energy_above_hull_meV_per_atom": 17, "magnetic_order": "none"}, "notes_on_the_results": {"notes": ["The remaining notes are on the crystal's structure and ground state.", "Spin–orbit coupling takes the ground state's density of states at the Fermi level from 0.00 to 0.04 per eV per atom."]}, "run_times": {"this_property": ["Our DFT code, r²SCAN+rVV10 single point with density of states, 2 runs (14 atoms, 5×5×5 k-mesh, 9×9×9 k-mesh for the density of states): 31 to 56 s each on 16 vCPUs (Intel Xeon).", "Of these, the runs added for the analysis of the shells (methods run: r²SCAN+rVV10) used 8.3 vCPU-minutes.", "Of these, the runs added for the analysis of the band edges (methods run: r²SCAN+rVV10) used 15 vCPU-minutes.", "A calculation may also rest on runs that weren't added for it."]}}